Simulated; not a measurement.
{"reaction": "Si(allyl)(OMe)3 → Si(OMe)3 + allyl", "what": "Loss of allyl from (allyl)trimethoxysilane as a radical, in the gas", "ligands": {"allyl": "allyl", "OMe": "methoxo"}, "about": "Each species is calculated as one uncharged molecule in vacuum, in its lowest form found, whatever its form in a real solid, liquid or vapour. Molecules are chosen to fill series, and some have never been made.", "series": ["Loss of X from Si(OMe)3X as a radical, in the gas", "Loss of allyl from Si(allyl)Z3 as a radical, in the gas"], "method": {"program": "The DFT code, in Gaussian basis sets, with all electrons and scalar relativity (X2C).", "structures": "Shapes, conformers and spins were searched with the learned potential OrbMol-v2. The lowest few of each spin were then relaxed in PBE0-D3(BJ), which also gave the harmonic vibrations. That used x2c-TZVPPall on C and H, and the energies' basis on other atoms.", "energies": "Single points on those structures, each with a search for lower electronic states, in x2c-TZVPPall (quadruple zeta from K on) with added diffuse functions, and with no counterpoise correction. Open shells are unrestricted, and so is a singlet where that lowers it. Each species has the spin that is lowest in ωB97M-V, which is the main method. ωB97M(2) is a double hybrid.", "CCSD(T)": "On restricted Hartree–Fock orbitals, in x2c-TZVPPall, plus MP2's change on going to x2c-QZVPPall with added diffuse functions. Hf to Hg instead have cc-pwCVTZ-PP and cc-pwCVQZ-PP, with core potentials. The valence is correlated, with any shells just under it, and the rest is frozen. It isn't extrapolated to a complete basis. Where CCSD(T)'s reference wasn't Hartree–Fock's lowest determinant, both runs of MP2 kept that reference, by maximum overlap. ", "thermal_terms": "An ideal gas at 1 bar, of rigid rotors with PBE0-D3(BJ)'s unscaled harmonic vibrations. The entropy of modes under about 100 cm⁻¹ is damped by Grimme's formula. Only one conformer counts, so entropies and free energies of floppy molecules are rough. All the methods share these terms, and the spin–orbit shift.", "charges_and_bond_orders": "Intrinsic charges and spin populations come from the DFT code's own form of intrinsic atomic orbitals, and bond orders are Wiberg–Mayer indices in similar orbitals.", "spin_orbit_coupling": "Only degenerate radicals' first-order lowering is counted, from their PBE0 orbitals, or for a free atom from the DFT code's built-in PBE atom."}, "check_against_measurements": "This reaction counts as unchecked, as the check had too few cases like it. On 36 measured main-group bond enthalpies (nearly all to H, halogens or alkyls, and none of them to Ga or In), ωB97M-V is off by a mean of 10 kJ/mol (3.1%), and passes the marks that were set beforehand.", "check_of_the_search": "Of 139 random reactions that were searched again, with 2.5 times the effort and other random starts, 0 of 263 species and 2 of 32 saddles came out over 4 kJ/mol lower. The largest fall in a barrier was 41 kJ/mol (13%). The reaction enthalpies moved by a mean of 0.1 kJ/mol (0.04%). That leaves out 1 whose repeat hadn't ended.", "doubts": ["Some of these results are doubtful; see the notes after them."], "products_less_reactants": {"enthalpy_at_298_K_kJ_per_mol": {"ωB97M-V": 345.6, "PBE0-D3(BJ)": 318.8, "r²SCAN-D4": 297.3, "ωB97M(2)": 343.3, "CCSD(T)": 338.6}, "agreement": "The 5 values agree on its sign. They span 48 kJ/mol, or 14% of ωB97M-V's.", "its_parts_kJ_per_mol": {"ωB97M-V electronic energy": 357.9, "spin–orbit shift": 0.0, "PBE0-D3(BJ) zero-point energy": -14.4, "heating to 298 K": 2.0}, "PBE0-D3(BJ)_entropy_at_298_K_J_per_mol_K": 180, "ωB97M-V_Gibbs_energy_at_1_bar_kJ_per_mol": {"298 K": 292, "500 K": 254, "700 K": 216}, "D3(BJ)_dispersion's_part_of_PBE0's_value_kJ_per_mol": 16.6}, "the_broken_bond_in_PBE0-D3(BJ)": {"ligand": "allyl", "binds": "by 1 of its 3 possible donor atoms", "distances_Å": {"Si–C": [1.864, 2.79, 3.747]}, "sum_of_those_bonds'_orders": 0.81, "relaxed_force_constant_N_per_m": 287, "ligand's_intrinsic_charge_e": -0.33, "ligand's_Bader_charge_e": -0.7, "electronic_energy_to_part_the_unrelaxed_fragments_kJ_per_mol": 401, "their_relaxation_afterwards_kJ_per_mol": {"the rest": -4, "the ligand": -67}}, "ceilings_on_the_rate": {"method": "A rough ceiling, as no path was searched: the equilibrium constant, times the rate at which the two products would rejoin if every collision of hard spheres 5 Å across did so, and at most kT/h. A barrier to rejoining, a change of spin or the need to line up makes the real rate lower, perhaps by powers of ten. It's the forward rate alone, in the high-pressure limit, so a small molecule at a reactor's pressure can be far slower, and a surface far faster. The rates aren't checked against measurements, and an error of 10 kJ/mol changes one 8-fold at 300 °C. The methods share their entropies, whose error can be tenfold too, and isn't in the spread.", "200 °C": {"log10_of_the_rate_per_s": {"ωB97M-V": -18.8, "PBE0-D3(BJ)": -15.8, "r²SCAN-D4": -13.4, "ωB97M(2)": -18.5, "CCSD(T)": -18.0}, "spread_across_methods_in_powers_of_ten": 5.3, "in_ωB97M-V": {"set_by": "the products' parting", "ΔH_kJ_per_mol": 345, "log10_of_the_prefactor_of_exp(−ΔH/RT)_per_s": 19.3}}, "300 °C": {"log10_of_the_rate_per_s": {"ωB97M-V": -12.1, "PBE0-D3(BJ)": -9.6, "r²SCAN-D4": -7.7, "ωB97M(2)": -11.9, "CCSD(T)": -11.5}, "spread_across_methods_in_powers_of_ten": 4.4, "in_ωB97M-V": {"set_by": "the products' parting", "ΔH_kJ_per_mol": 344, "log10_of_the_prefactor_of_exp(−ΔH/RT)_per_s": 19.3}}, "400 °C": {"log10_of_the_rate_per_s": {"ωB97M-V": -7.4, "PBE0-D3(BJ)": -5.3, "r²SCAN-D4": -3.7, "ωB97M(2)": -7.2, "CCSD(T)": -6.9}, "spread_across_methods_in_powers_of_ten": 3.7, "in_ωB97M-V": {"set_by": "the products' parting", "ΔH_kJ_per_mol": 343, "log10_of_the_prefactor_of_exp(−ΔH/RT)_per_s": 19.2}}}, "species": [{"species": "Si(allyl)(OMe)3", "name": "(allyl)trimethoxysilane", "formula": "C6H14O3Si", "spin": "singlet", "starts_relaxed": {"by the learned potential": 56, "by DFT, until clearly higher": 5}, "in_PBE0-D3(BJ)": {"bonds_to_the_centre": [{"ligand": "allyl", "count": 1, "binds": "by 1 of its 3 possible donor atoms", "distances_Å": {"Si–C": [1.864, 2.79, 3.747]}, "sum_of_those_bonds'_orders": 0.81, "relaxed_force_constant_N_per_m": 287, "ligand's_intrinsic_charge_e": -0.33}, {"ligand": "OMe", "count": 2, "distances_Å": {"Si–O": 1.626}, "bond_order": 0.79, "relaxed_force_constant_N_per_m": 488, "ligand's_intrinsic_charge_e": -0.45}, {"ligand": "OMe", "count": 1, "distances_Å": {"Si–O": 1.641}, "bond_order": 0.75, "relaxed_force_constant_N_per_m": 454, "ligand's_intrinsic_charge_e": -0.47}], "angles_degrees": {"O–Si–O": [106, 108, 112], "O–Si–allyl": [106, 111, 114]}, "centre's_charge_e": {"intrinsic": 1.7, "Bader": 3.17}, "dipole_moment_D": 1.21, "highest_filled_level_eV": -7.02, "orbital_gap_eV": 6.84, "zero_point_energy_kJ_per_mol": 523.9, "entropy_at_298_K_J_per_mol_K": 505, "strongest_harmonic_infrared_bands_[cm⁻¹,km/mol]": [[843, 140], [862, 92], [1147, 542], [1163, 118], [1215, 245]], "atoms_Å": "Si 0.000 0.000 0.000; C 1.564 0.764 -0.668; C 2.251 1.612 0.345; C 3.376 1.300 0.975; H 1.296 1.350 -1.553; H 2.213 -0.049 -1.005; H 1.759 2.549 0.598; H 3.905 0.376 0.764; H 3.805 1.957 1.722; C 0.362 -0.689 2.599; O 0.250 -1.028 1.234; H 1.344 -0.263 2.813; H 0.237 -1.600 3.186; H -0.407 0.029 2.893; C -1.504 2.217 -0.197; O -1.024 1.144 0.578; H -1.970 1.869 -1.125; H -2.252 2.755 0.386; H -0.702 2.917 -0.455; C -1.780 -1.668 -1.112; O -0.649 -0.834 -1.241; H -1.588 -2.484 -0.410; H -2.004 -2.090 -2.091; H -2.652 -1.107 -0.764"}}, {"species": "Si(OMe)3", "name": "trimethoxosilicon", "formula": "C3H9O3Si", "spin": "doublet", "⟨S²⟩_in_ωB97M-V": 0.751, "starts_relaxed": {"by the learned potential": 32, "by DFT, until clearly higher": 2}, "in_PBE0-D3(BJ)": {"bonds_to_the_centre": [{"ligand": "OMe", "count": 3, "distances_Å": {"Si–O": 1.635}, "bond_order": 0.82, "relaxed_force_constant_N_per_m": 456, "ligand's_intrinsic_charge_e": -0.45}], "angles_degrees": {"O–Si–O": [108]}, "centre's_charge_e": {"intrinsic": 1.34, "Bader": 2.45}, "centre's_intrinsic_spin_population": 0.73, "dipole_moment_D": 0.55, "highest_filled_level_eV": -5.62, "orbital_gap_eV": 3.81, "zero_point_energy_kJ_per_mol": 335.6, "entropy_at_298_K_J_per_mol_K": 427, "strongest_harmonic_infrared_bands_[cm⁻¹,km/mol]": [[823, 181], [1141, 726], [1209, 246], [3029, 204], [3098, 80]], "atoms_Å": "Si 0.000 0.000 0.000; C 1.445 -1.307 1.879; O 1.193 -0.985 0.527; H 1.682 -0.411 2.458; H 2.299 -1.983 1.908; H 0.588 -1.808 2.337; C 0.248 -0.805 -2.572; O 0.193 0.224 -1.608; H 0.373 -0.341 -3.551; H 1.093 -1.473 -2.386; H -0.674 -1.394 -2.581; C -0.594 2.602 0.453; O 0.165 1.447 0.743; H -0.453 2.915 -0.584; H -1.661 2.433 0.629; H -0.255 3.400 1.113"}}, {"species": "allyl", "name": "allyl radical", "formula": "C3H5", "smiles": "[CH2]C=C", "spin": "doublet", "⟨S²⟩_in_ωB97M-V": 0.783}], "notes_on_the_results": {"doubts": ["The DFT code warned of allyl in CCSD(T) (reference not lowest), so that method's value is less sure."]}, "run_times": ["search over shapes, conformers and spins, with the learned potential OrbMol-v2, 3 runs (8 to 24 atoms): 24 to 203 s each on 4 vCPUs (AMD EPYC).", "PBE0-D3(BJ) relaxations and vibrations, in the DFT code, 2 runs (16 to 24 atoms): 60 to 249 s each on 8 vCPUs (AMD EPYC).", "single points in four functionals, with PBE0's charges and bond orders, in the DFT code, 2 runs (16 to 24 atoms): 38 to 157 s each on 8 vCPUs (AMD EPYC).", "PBE0-D3(BJ) relaxations and vibrations, in the DFT code (8 atoms): 36 s on 4 vCPUs (AMD EPYC).", "single points in four functionals, with PBE0's charges and bond orders, in the DFT code (8 atoms): 14 s on 4 vCPUs (AMD EPYC).", "CCSD(T) in a triple-zeta basis, and MP2 in a quadruple-zeta one, in the DFT code (24 atoms): 423 s on 32 vCPUs (AMD EPYC).", "CCSD(T) in a triple-zeta basis, and MP2 in a quadruple-zeta one, in the DFT code (16 atoms): 532 s on 16 vCPUs (AMD EPYC).", "CCSD(T) in a triple-zeta basis, and MP2 in a quadruple-zeta one, in the DFT code, 2 runs (8 atoms): 27 to 34 s each on 8 vCPUs (AMD EPYC).", "PBE0-D3(BJ) single points of the two unrelaxed fragments, in the DFT code (16 atoms): 8 s on 8 vCPUs (AMD EPYC)."]}